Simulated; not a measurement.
{"formula": "C11H20AuClN2", "space_group": "C2/c", "property": "Bader charges", "method": {"name": "r²SCAN+rVV10, with Bader's analysis of the density", "program": "our DFT code", "known_error": "In our tests on over 100 crystals, our DFT code's and VASP's mean charges of an element differed by 0.01 e in the median, and by about 0.3 e at most, in perchlorates, where our DFT code's match a calculation with all the electrons."}, "notes": ["Sites are numbered by element in the order of the structure's list, and are given only where an element's atoms differ by 0.05 e or more.", "A Bader charge is not an oxidation state: in a salt it's usually smaller, and in an alloy it also counts how the atoms share the space.", "Our own script averages the atoms' charges, and gives any maximum of the density on a bond between two like atoms of a non-metal or metalloid to those atoms.", "The values leave out spin–orbit coupling.", "The remaining notes are on the crystal's structure and ground state.", "In a crystal of molecules, the gap in r²SCAN+rVV10 was typically 35 to 45% narrower than by G₀W₀ in our tests.", "With spin–orbit coupling a gap in r²SCAN+rVV10 is usually too narrow, so it needn't be nearer the real one than the gap without."], "values": {"mean_charges_e": {"N": -1.29, "H": 0.04, "Au": 0.21, "C": 0.2, "Cl": -0.58}, "charges_of_unlike_sites_e": {"H1": 0.12, "H2": 0.01, "H3": 0.02, "H4": 0.03, "H5": 0.06, "H6": 0.04, "H7": 0.02, "H8": 0.0, "H9": 0.04, "H10": 0.02, "C1": 0.91, "C2": 0.4, "C3": -0.03, "C4": 0.35, "C5": -0.04, "C6": -0.04}, "mean_basin_volumes_Å3": {"N": 10.3, "H": 6.8, "Au": 31.3, "C": 9.1, "Cl": 31.5}}, "structure": {"cell": {"a": 11.078, "b": 11.482, "c": 10.764, "beta": 106.64}, "sites": [["N", "8f", 0.09, 0.0257, 0.3243], ["H", "8f", 0.1127, 0.2125, 0.3431], ["H", "8f", 0.1102, 0.0177, 0.0752], ["H", "8f", 0.1083, 0.1532, 0.9948], ["H", "8f", 0.1295, 0.3828, 0.0581], ["H", "8f", 0.1311, 0.4385, 0.4436], ["H", "8f", 0.1894, 0.4496, 0.2117], ["H", "8f", 0.1855, 0.359, 0.5895], ["H", "8f", 0.2331, 0.1496, 0.532], ["H", "8f", 0.2488, 0.1039, 0.1087], ["H", "8f", 0.2335, 0.1744, 0.8299], ["Au", "4e", 0, 0.7817, 0.25], ["C", "4e", 0, 0.9543, 0.25], ["C", "8f", 0.0562, 0.1402, 0.2964], ["C", "8f", 0.1651, 0.0764, 0.0328], ["C", "8f", 0.2062, 0.0141, 0.9265], ["C", "8f", 0.2156, 0.4058, 0.1334], ["C", "8f", 0.2154, 0.4076, 0.5162], ["Cl", "4e", 0, 0.5825, 0.25]], "relaxed_in": "r²SCAN+rVV10", "starting_structure": "a measured one from the Crystallography Open Database"}, "ground_state": {"method": "r²SCAN+rVV10", "program": "our DFT code", "energy_above_hull_meV_per_atom": 125, "magnetic_order": "none"}, "notes_on_the_results": {"notes": ["The basins leave out 3% of the cell, where the density is under 0.001 electrons per bohr³."]}, "run_times": {"this_property": ["Our DFT code, r²SCAN+rVV10 single point with Bader charges (70 atoms, 75 k-points): 44 s on 16 vCPUs (Intel Xeon)."]}}